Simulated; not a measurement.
{"formula": "La2Rh2Ir3B4", "space_group": "Fmmm", "property": "Mössbauer parameters", "of": {"nucleus": "193Ir"}, "method": {"name": "r²SCAN", "program": "dft", "known_error": "These runs use's own PAW data, which differ from the ground state's."}, "notes": ["Spin–orbit coupling is left out, which can move the gradients at and beside Ir. In our tests it moved some heavy elements' by next to nothing, and Bi's in Bi₂Se₃ by over half."], "structure": {"cell": {"a": 5.557, "b": 10.037, "c": 11.339}, "sites": [["La", "8i", 0, 0, 0.3569], ["Rh", "8f", 0.25, 0.25, 0.25], ["Ir", "4a", 0, 0, 0], ["Ir", "8e", 0.25, 0.25, 0], ["B", "16m", 0, 0.1627, 0.1287]], "relaxed_in": "r²SCAN", "starting_structure": "a calculated one from the Open Quantum Materials Database"}, "values": {"sites": {"Ir1": {"isomer_shift_mm_per_s": 0.26, "quadrupole_splitting_mm_per_s": -3.19, "Vzz_1e21_V_per_m2": -19.1, "asymmetry": 0.72, "Vzz_axis": "along c"}, "Ir2": {"isomer_shift_mm_per_s": -0.13, "quadrupole_splitting_mm_per_s": 2.38, "Vzz_1e21_V_per_m2": 15.4, "asymmetry": 0.12, "Vzz_axis": "along b"}}, "mean_isomer_shift_mm_per_s": 0.0}, "ground_state": {"method": "r²SCAN", "program": "dft", "energy_above_hull_meV_per_atom": 37, "magnetic_order": "none"}, "notes_on_the_results": {"notes": ["The parameters are for atoms at rest. Velocities are for the γ ray of 73 keV. The splitting has the sign of eQVzz, for the ground level's tabulated quadrupole moment Q of +751 mb (Stone, IAEA, INDC(NDS)-0833, 2021). A site's number counts its element's sites in the structure's order.", "By Löwdin's projections in the DFT code, Ir1's d orbitals hold 7.81 electrons, and dxy + dx²−y² − (dxz + dyz)/2 − dz² is +0.01, with z along the axis of Vzz; Ir2's d orbitals hold 7.83 electrons, and dxy + dx²−y² − (dxz + dyz)/2 − dz² is −0.11, with z along the axis of Vzz. These counts move charge from anions to cations, so they compare only between sites with like neighbours, and to about 0.03 electron. A positive imbalance makes Vzz more positive, but uneven p orbitals, which aren't counted, often outweigh it.", "The isomer shift is against Ir metal, from the density at the nucleus by a straight line that is fitted to the measured shifts of 7 sites. So few sites make the known error itself unsure, and five of them are complex ions, which we calculated in salts of our own choice.", "The remaining notes are on the crystal's structure and ground state.", "The crystal lies 37 meV per atom above another structure of this formula, one from OQMD in space group Fmmm too but with its atoms arranged differently."]}, "run_times": {"this_property": ["r²SCAN single point with electric field gradients (11 atoms, 1,372 k-points): 96 s on 4 vCPUs (Intel Xeon).", "r²SCAN single point with electric field gradients on a coarser k-mesh as a check (11 atoms, 640 k-points): 31 s on 4 vCPUs (Intel Xeon).", "r²SCAN single point (11 atoms, 640 k-points): 10 s on 16 vCPUs (AMD EPYC).", "Together these used 11 vCPU-minutes."]}}